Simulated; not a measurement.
{"material": "amorphous SiO₂/largely crystalline HfO₂ with an oxide layer of 50% Nb and 50% Zr, at 10.9×10¹⁴ cations/cm²", "family": "thinner and thicker dipole layers between amorphous silica and largely crystalline hafnia", "design": {"dopant": "Zr", "codopant": "Nb", "share": 50, "cations": 12}, "added_cations_1e14_per_cm2": {"Nb": 5.44, "Zr": 5.44}, "method": "Learned potentials made this structure. NEP89 quenched the two films, and PET-MAD relaxed them, and then, with every mass set to 25 u, melted the middle of the stack at 5000 K, held it at 3200 K for 4.5 ps, cooled it to 1400 K in 9 ps and then to 100 K, and relaxed it. r²SCAN at 500 eV (PAW, Γ point, dipole correction) then relaxed it for up to 12 steps, towards 0.12 eV/Å. Atoms tagged 0 stayed where the potentials put them, and those tagged 2 moved as one body. The undoped stacks' and crystalline oxides' values were calculated beforehand in the DFT code, with the same PAW files. A threshold shift is the vacuum step of a blank, which is the same stack with a layer of HfO₂, less this stack's. The blank's layer has as many cations as this one. What HSE06 adds to the blank is taken from a blank with eight. No cell was tested for whether bonds still join the silica to the hafnia.", "check_against_measurements": "At this dose the method failed its check. With La, Al and Y, mean shifts from the blank were 0.37 V off, where predicting no shift gives 0.29, though the three came out in the measured order. From the stack with no layer, which wasn't the check's zero, they were 0.20 V off. The measured values were interpolated or scaled from other doses, and the other elements and quantities are unchecked at this one. No measured shift was compared for Nb. No measured shift was compared for Zr.", "limits": "There is no silicon channel, gate metal or fixed charge, and the layer was put at the interface by hand. The potentials have no explicit long-range electrostatics. PET-MAD's energies favour large dipoles more than r²SCAN's do, so it probably exaggerates differences between layers. The slab's free faces can set its gap. The melt's height is fixed by an assumed volume for each oxide, which the added thickness mostly repeats.", "note": "This is one small glass. Its step scatters from glass to glass by 0.6 to 1.2 V, depending on the layer, so only the mean of many is a prediction. A state's shares are as the DFT code divides it among the atoms, and another division would give other shares.", "zero_of_the_shifts": "The blank only adds HfO₂ to HfO₂, which should shift nothing, yet its vacuum step lies 0.41 ± 0.05 V from that of the stack with no layer, for an unknown cause. So the zero of these shifts is unsure by about that much, and those from the blank were mostly more negative than the measured ones. This layer's mean shift is negative from the blank and positive from the stack with no layer, so the calculation doesn't show which way it moves a threshold.", "threshold_shift_of_all_cells_V": {"mean": -0.252, "standard_error": 0.07, "cells": 127, "mean_from_the_stack_with_no_layer": 0.148}, "r2SCAN": {"vacuum_step_hafnia_less_silica_eV": -0.485, "slab_gap_eV": 2.601, "highest_filled_state_shares": {"Si": 0.0, "O": 0.96, "Hf": 0.04, "Nb": 0.0, "Zr": 0.0}, "lowest_empty_state_shares": {"Si": 0.01, "O": 0.3, "Hf": 0.01, "Nb": 0.66, "Zr": 0.03}, "threshold_shift_V": -0.879, "largest_force_left_eV_per_angstrom": 0.107, "dopants": {"Nb": {"effective_coordination_number": 4.72, "oxygen_bond_angstrom": 1.935, "share_of_its_oxygens_on_Si": 0.12, "share_of_its_oxygens_on_Hf": 0.54}, "Zr": {"effective_coordination_number": 5.68, "oxygen_bond_angstrom": 2.103, "share_of_its_oxygens_on_Si": 0.33, "share_of_its_oxygens_on_Hf": 0.43}}, "Si_O_Si_bridges": 42, "oxygens_on_one_Si": 12, "O_O_bonds": 0}, "structure_from_the_learned_potentials": {"cell_angstrom": [10.5, 10.5, 31.0], "elements": "Si O O O O Si Si O O O Si O Si O O Si Si O Si Si O O O O O O O Si O O Si O O O O O O O Si O Si Si O O Si O Si O O O O Si O O O O Si O O O Si O O Si O O Si O O Si Si Si O O O O Hf O O Hf Hf O O O O O Hf O O O O O Hf O O O Hf O O O O O O Hf O O Hf Hf Hf O O O O O Hf O O Hf Hf Hf O O Hf O O Hf O O O O Hf Hf O O Hf O Hf O Hf Hf O Hf Hf O Nb Zr Nb O Nb Zr Zr O O Zr O O O O O Zr Nb O Nb O O O Nb Zr O O O O O O O O O O O O O O O", "tags": "111110100100100011010101010011010011110010011010100100100001111001011011112111211211121112121122212211112122121221111112222221212122112222122222111111111111111111111111111111111111111", "positions_angstrom": [[10.245, 4.663, 13.576], [5.931, 6.441, 14.358], [2.007, 8.395, 11.15], [1.524, 1.611, 14.323], [3.122, 3.537, 15.805], [1.683, 9.349, 5.922], [9.207, 6.799, 9.616], [3.358, 4.165, 8.518], [4.925, 0.256, 5.68], [8.548, 8.121, 10.277], [9.61, 0.079, 6.107], [5.833, 0.377, 8.147], [3.493, 1.286, 11.397], [0.012, 7.313, 8.799], [5.95, 8.423, 5.351], [5.747, 9.278, 8.417], [8.598, 2.096, 10.008], [3.533, 2.466, 12.452], [7.364, 8.308, 6.195], [7.542, 3.062, 12.776], [2.105, 6.207, 7.766], [8.916, 3.77, 13.35], [8.967, 1.576, 5.929], [10.156, 6.292, 13.545], [4.511, 8.769, 7.471], [8.595, 0.475, 10.249], [7.072, 8.589, 7.778], [4.584, 9.181, 5.877], [7.635, 2.732, 11.165], [2.152, 0.427, 11.784], [1.116, 0.447, 8.228], [4.808, 0.301, 11.57], [8.209, 4.13, 6.619], [3.106, 8.949, 5.199], [7.707, 8.616, 15.13], [1.11, 9.378, 13.786], [9.99, 2.955, 10.228], [7.169, 1.703, 13.581], [8.014, 2.541, 6.851], [8.266, 6.064, 8.519], [5.612, 9.42, 11.458], [0.682, 6.831, 7.394], [0.907, 7.991, 6.316], [0.785, 4.274, 14.754], [8.632, 9.559, 11.039], [1.533, 2.036, 8.212], [9.535, 8.895, 17.28], [8.243, 2.182, 8.423], [1.379, 4.82, 9.825], [2.145, 10.183, 7.234], [6.48, 2.259, 6.443], [1.18, 9.795, 11.175], [10.131, 0.107, 7.664], [10.202, 5.732, 6.738], [6.404, 4.188, 12.978], [7.892, 6.78, 6.026], [8.597, 5.654, 6.969], [3.987, 2.076, 7.252], [8.492, 9.428, 5.787], [5.591, 8.885, 9.936], [0.14, 4.371, 10.715], [3.393, 6.398, 10.321], [10.13, 9.586, 11.713], [5.31, 1.259, 6.884], [0.48, 10.253, 5.228], [3.492, 1.85, 9.862], [3.064, 2.584, 8.451], [1.073, 10.262, 9.649], [4.659, 8.204, 12.141], [2.675, 5.5, 9.086], [3.215, 7.436, 11.622], [5.5, 4.819, 14.159], [3.02, 8.517, 15.492], [2.264, 2.473, 19.946], [1.908, 9.272, 23.987], [8.478, 7.699, 17.482], [5.772, 1.763, 21.467], [7.422, 0.983, 19.732], [8.906, 9.272, 23.985], [0.438, 3.574, 19.48], [1.861, 6.474, 21.605], [3.658, 8.946, 25.8], [6.908, 8.039, 21.727], [6.81, 5.874, 17.634], [0.328, 7.966, 21.883], [1.904, 1.299, 23.785], [8.838, 4.456, 21.666], [0.142, 8.798, 18.484], [3.576, 5.242, 22.122], [5.407, 4.02, 23.986], [7.657, 2.746, 21.689], [8.908, 4.024, 23.989], [5.519, 6.686, 21.746], [3.838, 2.542, 21.921], [3.657, 1.253, 25.74], [0.156, 6.505, 25.75], [3.659, 10.385, 24.269], [6.642, 1.328, 16.516], [7.157, 6.504, 25.745], [1.908, 4.024, 23.984], [5.193, 0.051, 20.489], [7.227, 0.194, 22.093], [3.278, 10.396, 22.111], [5.337, 3.083, 17.247], [0.16, 3.694, 25.799], [9.318, 0.538, 14.715], [5.407, 7.799, 25.376], [0.156, 10.387, 24.27], [5.033, 6.496, 18.34], [7.156, 3.694, 25.801], [9.855, 1.722, 19.298], [0.156, 8.947, 25.799], [8.905, 1.3, 23.789], [5.15, 5.568, 20.106], [3.771, 4.008, 20.414], [1.358, 0.29, 16.828], [5.273, 2.802, 19.848], [8.978, 1.249, 21.264], [6.917, 9.451, 20.426], [8.906, 7.8, 25.376], [8.908, 6.551, 23.791], [3.658, 6.504, 25.748], [5.406, 2.548, 25.375], [5.405, 1.299, 23.789], [0.157, 1.254, 25.742], [2.082, 1.418, 21.732], [7.155, 8.945, 25.8], [0.092, 8.673, 16.019], [5.405, 6.547, 23.792], [3.722, 7.717, 21.685], [8.907, 2.548, 25.375], [1.906, 7.801, 25.379], [0.145, 5.349, 22.15], [1.837, 0.091, 20.029], [0.157, 5.139, 24.276], [5.408, 9.27, 23.983], [3.658, 5.137, 24.274], [7.158, 1.253, 25.746], [8.228, 1.577, 18.007], [7.158, 5.136, 24.274], [1.906, 6.551, 23.794], [1.907, 2.549, 25.371], [7.158, 10.387, 24.272], [3.657, 3.695, 25.799], [4.584, 8.069, 14.645], [2.104, 4.765, 16.971], [7.313, 7.051, 16.006], [3.954, 1.594, 17.678], [2.315, 1.156, 18.243], [7.292, 0.28, 14.956], [3.622, 9.238, 20.36], [9.03, 4.54, 19.68], [8.521, 5.568, 15.789], [1.076, 7.432, 14.347], [7.094, 5.309, 22.16], [3.972, 4.826, 13.71], [1.52, 6.506, 16.021], [0.238, 0.19, 21.984], [1.439, 2.868, 17.753], [2.521, 3.426, 13.898], [0.61, 0.214, 14.98], [7.197, 9.527, 11.929], [0.34, 9.181, 20.579], [9.23, 3.036, 16.897], [4.05, 4.449, 18.094], [2.803, 7.06, 13.178], [8.679, 4.663, 17.509], [1.97, 8.28, 17.457], [10.371, 2.845, 21.462], [5.406, 8.15, 19.51], [1.886, 5.003, 20.087], [5.768, 4.061, 15.573], [5.414, 9.642, 14.407], [3.208, 9.597, 18.265], [0.098, 5.013, 17.862], [9.005, 9.586, 20.346], [8.719, 10.278, 17.202], [9.58, 5.623, 10.688], [0.708, 4.216, 12.261], [5.384, 7.662, 16.424], [7.147, 3.398, 18.083], [1.873, 7.945, 19.979], [3.073, 6.684, 17.888]]}, "structure_after_r2SCAN": {"cell_angstrom": [10.5, 10.5, 31.0], "elements": "Si O O O O Si Si O O O Si O Si O O Si Si O Si Si O O O O O O O Si O O Si O O O O O O O Si O Si Si O O Si O Si O O O O Si O O O O Si O O O Si O O Si O O Si O O Si Si Si O O O O Hf O O Hf Hf O O O O O Hf O O O O O Hf O O O Hf O O O O O O Hf O O Hf Hf Hf O O O O O Hf O O Hf Hf Hf O O Hf O O Hf O O O O Hf Hf O O Hf O Hf O Hf Hf O Hf Hf O Nb Zr Nb O Nb Zr Zr O O Zr O O O O O Zr Nb O Nb O O O Nb Zr O O O O O O O O O O O O O O O", "tags": "111110100100100011010101010011010011110010011010100100100001111001011011112111211211121112121122212211112122121221111112222221212122112222122222111111111111111111111111111111111111111", "positions_angstrom": [[10.155, 4.605, 13.532], [5.694, 6.444, 14.1], [1.969, 8.303, 11.016], [1.169, 1.648, 13.864], [3.016, 3.363, 15.565], [1.683, 9.349, 5.922], [9.206, 6.788, 9.613], [3.358, 4.165, 8.518], [4.925, 0.256, 5.68], [8.526, 8.092, 10.275], [9.61, 0.079, 6.107], [5.833, 0.377, 8.147], [3.572, 1.212, 11.341], [0.012, 7.313, 8.799], [5.95, 8.423, 5.351], [5.747, 9.278, 8.417], [8.594, 2.073, 9.993], [3.605, 2.338, 12.449], [7.364, 8.308, 6.195], [7.435, 3.075, 12.678], [2.105, 6.207, 7.766], [8.837, 3.714, 13.271], [8.967, 1.576, 5.929], [10.087, 6.222, 13.408], [4.511, 8.769, 7.471], [8.578, 0.457, 10.247], [7.072, 8.589, 7.778], [4.584, 9.181, 5.877], [7.597, 2.73, 11.082], [2.3, 0.278, 11.721], [1.116, 0.447, 8.228], [4.924, 0.301, 11.451], [8.209, 4.13, 6.619], [3.106, 8.949, 5.199], [7.458, 8.521, 14.798], [1.119, 9.385, 13.562], [9.997, 2.918, 10.213], [6.967, 1.759, 13.481], [8.014, 2.541, 6.851], [8.266, 6.064, 8.519], [5.637, 9.379, 11.424], [0.682, 6.831, 7.394], [0.907, 7.991, 6.316], [0.687, 4.2, 14.718], [8.629, 9.537, 11.023], [1.533, 2.036, 8.212], [9.239, 8.942, 16.89], [8.243, 2.182, 8.423], [1.382, 4.817, 9.83], [2.145, 10.183, 7.234], [6.48, 2.259, 6.443], [1.207, 9.737, 11.156], [10.131, 0.107, 7.664], [10.202, 5.732, 6.738], [6.335, 4.255, 12.76], [7.892, 6.78, 6.026], [8.597, 5.654, 6.969], [3.987, 2.076, 7.252], [8.492, 9.428, 5.787], [5.639, 8.824, 9.916], [0.125, 4.344, 10.684], [3.44, 6.364, 10.283], [10.139, 9.54, 11.635], [5.31, 1.259, 6.884], [0.48, 10.253, 5.228], [3.508, 1.847, 9.845], [3.064, 2.584, 8.451], [1.07, 10.292, 9.654], [4.614, 8.208, 12.055], [2.675, 5.5, 9.086], [3.204, 7.414, 11.545], [5.321, 4.83, 13.88], [2.779, 8.406, 15.363], [1.912, 2.293, 19.6], [1.522, 9.08, 23.638], [8.151, 7.796, 17.198], [5.389, 1.572, 21.17], [7.071, 0.767, 19.382], [8.521, 9.08, 23.636], [0.092, 3.426, 19.151], [1.49, 6.275, 21.246], [3.272, 8.754, 25.45], [6.521, 7.878, 21.414], [6.631, 5.826, 17.407], [0.007, 7.784, 21.506], [1.518, 1.108, 23.436], [8.459, 4.273, 21.342], [-0.191, 8.862, 18.126], [3.207, 5.062, 21.773], [5.021, 3.829, 23.636], [7.292, 2.562, 21.333], [8.522, 3.832, 23.64], [5.148, 6.516, 21.42], [3.445, 2.368, 21.596], [3.271, 1.061, 25.39], [-0.23, 6.314, 25.401], [3.273, 10.193, 23.92], [6.272, 1.219, 16.24], [6.772, 6.312, 25.396], [1.522, 3.832, 23.635], [4.826, -0.126, 20.16], [6.853, 0.014, 21.748], [2.896, 10.226, 21.773], [4.96, 2.934, 16.82], [-0.226, 3.502, 25.45], [9.085, 0.339, 14.162], [5.021, 7.608, 25.026], [-0.23, 10.195, 23.921], [4.766, 6.304, 18.047], [6.77, 3.502, 25.452], [9.49, 1.578, 18.956], [-0.23, 8.756, 25.449], [8.519, 1.108, 23.44], [4.84, 5.375, 19.795], [3.443, 3.826, 20.071], [0.993, 0.362, 16.452], [4.939, 2.616, 19.566], [8.604, 1.066, 20.932], [6.547, 9.262, 20.09], [8.521, 7.608, 25.027], [8.522, 6.36, 23.442], [3.273, 6.312, 25.398], [5.021, 2.357, 25.026], [5.019, 1.107, 23.44], [-0.229, 1.062, 25.393], [1.693, 1.266, 21.405], [6.77, 8.754, 25.451], [-0.181, 8.654, 15.675], [5.019, 6.355, 23.443], [3.313, 7.533, 21.316], [8.521, 2.357, 25.026], [1.52, 7.609, 25.03], [-0.216, 5.156, 21.781], [1.46, -0.071, 19.727], [-0.228, 4.947, 23.927], [5.022, 9.079, 23.634], [3.272, 4.946, 23.925], [6.772, 1.061, 25.397], [7.827, 1.512, 17.71], [6.772, 4.944, 23.924], [1.52, 6.36, 23.445], [1.522, 2.357, 25.022], [6.773, 10.195, 23.923], [3.271, 3.503, 25.45], [4.351, 8.058, 14.47], [1.784, 4.626, 16.683], [7.081, 6.999, 15.745], [3.609, 1.443, 17.383], [1.981, 1.002, 17.937], [7.082, 0.188, 14.706], [3.258, 9.088, 20.051], [8.674, 4.374, 19.354], [8.292, 5.541, 15.537], [0.936, 7.454, 14.187], [6.722, 5.138, 21.808], [3.796, 4.789, 13.407], [1.169, 6.459, 15.845], [-0.149, 0.001, 21.652], [1.137, 2.802, 17.442], [2.414, 3.339, 13.681], [0.356, 0.227, 14.606], [7.202, 9.49, 11.933], [-0.036, 9.032, 20.23], [8.879, 2.934, 16.575], [3.76, 4.284, 17.803], [2.774, 7.083, 13.097], [8.337, 4.55, 17.237], [1.639, 8.072, 17.285], [10.021, 2.651, 21.135], [5.032, 7.972, 19.194], [1.556, 4.832, 19.72], [5.569, 4.082, 15.296], [5.163, 9.663, 14.244], [2.828, 9.508, 17.953], [-0.231, 4.904, 17.582], [8.628, 9.385, 20.014], [8.446, 10.336, 16.664], [9.575, 5.594, 10.664], [0.669, 4.162, 12.235], [5.157, 7.572, 16.205], [6.76, 3.306, 17.752], [1.486, 7.768, 19.535], [2.817, 6.508, 17.604]]}, "run_times": ["melt and quench of 2 cells with the learned potential PET-MAD, 64 runs (183 atoms): 2,606 to 5,944 s each on 4 vCPUs (AMD EPYC, Intel Xeon).", "r²SCAN relaxation, 127 runs (183 atoms): 111 to 763 s each on 16 vCPUs (AMD EPYC, Intel Xeon).", "HSE06 single point, 4 runs (183 atoms): 611 to 882 s each on 16 vCPUs (AMD EPYC, Intel Xeon)."]}